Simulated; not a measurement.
{"formula": "Li2Cu2ZrS4", "space_group": "C2/m", "property": "effective masses", "method": {"name": "r²SCAN without spin–orbit coupling or phonons, as the bare bands' conductivity masses, averaged over each edge's carriers at 300 K", "program": "The DFT code and BoltzTraP2 26.3.1"}, "notes": ["A carrier's mass is the harmonic mean over directions.", "The distance to the next band is the least at one k-point, among the states within 0.1 eV of the edge.", "The remaining notes are on the crystal's structure and ground state.", "r²SCAN puts Cu's and Ag's filled d levels too high, so such a compound's gap is typically 0.6 to 1.1 eV too narrow, and can close."], "caution": "Some of these results are doubtful; see the notes after them.", "structure": {"cell": {"a": 13.729, "b": 3.664, "c": 7.046, "beta": 119.86}, "sites": [["Li", "4i", 0.1546, 0, 0.5324], ["Cu", "4i", 0.3231, 0, 0.0232], ["Zr", "2a", 0, 0, 0], ["S", "4i", 0.22, 0, 0.2171], ["S", "4i", 0.4907, 0, 0.7345]], "relaxed_in": "r²SCAN", "starting_structure": "a calculated one, made by putting other elements into a structure from the Materials Project or the Crystallography Open Database and relaxing it with the learned potential PET-OMat"}, "values": {"electron_mass_mₑ": 0.5, "electron_masses_by_direction_mₑ": {"along b": 0.28, "along c": 0.45, "normal to the bc plane": 3.5}, "electron_density_of_states_mass_mₑ": 0.69, "effective_density_of_conduction_states_at_300_K_per_cm3": 1.4e+19, "conduction_bottom_at": "Γ", "distance_to_the_next_conduction_band_eV": 1.57, "hole_mass_mₑ": 0.94, "hole_masses_by_direction_mₑ": {"along b": 0.39, "at 8° from a": 2.0, "at 8° from the normal to the ab plane": 12}, "hole_density_of_states_mass_mₑ": 1.8, "effective_density_of_valence_states_at_300_K_per_cm3": 5.9e+19, "valence_top_at": "Γ", "distance_to_the_next_valence_band_eV": 0.14}, "ground_state": {"method": "r²SCAN", "program": "dft", "energy_above_hull_meV_per_atom": 21, "magnetic_order": "none"}, "notes_on_the_results": {"notes": ["The gap of these bands, 0.32 eV, is well under HSE06's with spin–orbit coupling, 0.96, so a light band's mass is probably too light."], "on_the_method": {"known_error": "These bands' gap is far from HSE06's, which our tests don't cover, and a light band's mass can then be off by a factor of two or more."}}, "run_times": {"this_property": ["r²SCAN single point with band energies (9 atoms, 144 k-points, bands at 112 k-points): 20 s on 4 vCPUs (Intel Xeon).", "r²SCAN single point with band energies, 4 runs (9 atoms, 144 k-points): from 8 s (bands at 258 k-points) to 12 s (bands at 320 k-points) on 16 vCPUs (Intel Xeon), summing to 38 s.", "BoltzTraP2, band interpolation and Boltzmann transport (9 atoms, 3 bands, 606 irreducible k-points): 7 s on 4 vCPUs (Intel Xeon).", "Together these used 12 vCPU-minutes."]}}